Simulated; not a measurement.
{"formula": "Sr3Zn8Ga3", "space_group": "C2/m", "property": "plasma frequency and Fermi velocity", "method": {"name": "r²SCAN", "program": "The DFT code and BoltzTraP2 26.3.1", "known_error": "In our tests on 28 metals, its plasma frequencies missed the measured ones by 13% in the median and were mostly too high, most of all in the magnets Fe and FeSn, at 1.7 and 2.6 times the measured."}, "notes": ["BoltzTraP2 interpolated the bands from 1566 irreducible k-points. The sums over the Fermi surface are at 300 K, without spin–orbit coupling. The plasma frequency is Drude's, unscreened. All electrons are taken to have one mean free path λ, which isn't calculated. Correlations that make electrons heavier are left out."], "values": {"plasma_frequency_eV": 3.93, "rms_fermi_velocity_1e5_m_per_s": 5.74, "resistivity_times_mean_free_path_1e-16_ohm_m2": 20.1, "lowest_plasma_frequency_eV": 3.36, "highest_plasma_frequency_eV": 4.38, "resistivity_times_mean_free_path_along_best_axis_1e-16_ohm_m2": 16.5, "resistivity_times_mean_free_path_along_worst_axis_1e-16_ohm_m2": 27.2}, "structure": {"cell": {"a": 16.179, "b": 4.47, "c": 9.406, "beta": 124.79}, "sites": [["Sr", "2a", 0, 0, 0], ["Sr", "4i", 0.3026, 0, 0.3028], ["Zn", "4i", 0.1323, 0, 0.8518], ["Zn", "4i", 0.1389, 0, 0.4148], ["Zn", "4i", 0.3376, 0, 0.9845], ["Zn", "4i", 0.4994, 0, 0.2934], ["Ga", "2c", 0, 0, 0.5], ["Ga", "4i", 0.3385, 0, 0.703]], "relaxed_in": "r²SCAN", "starting_structure": "a calculated one from the Alexandria database"}, "ground_state": {"method": "r²SCAN", "program": "dft", "energy_above_hull_meV_per_atom": 78, "magnetic_order": "none"}, "notes_on_the_results": {"notes": ["The plasma frequency is 4.38 eV along b, 3.98 at 12° from c and 3.36 at 12° from the normal to the bc plane, with a root mean square of 3.93. On their own k-mesh, these sums have 0.36 states per eV and atom at the Fermi level.", "The resistivity times λ is 16.5 × 10⁻¹⁶ Ω m² along b, 19.4 at 16° from c and 27.2 at 16° from the normal to the bc plane, with a harmonic mean of 20.1."]}, "run_times": {"this_property": ["r²SCAN single point with band energies, 7 runs (14 atoms, 189 k-points): from 23 s (bands at 85 k-points) to 76 s (bands at 1,566 k-points) on 16 vCPUs (AMD EPYC), summing to 4.9 min.", "BoltzTraP2, band interpolation and Boltzmann transport, 4 runs (14 atoms, 8 bands): from 4 s (85 irreducible k-points) to 17 s (1,566 irreducible k-points) on 4 vCPUs (AMD EPYC), summing to 34 s.", "Together these used 80 vCPU-minutes."]}}